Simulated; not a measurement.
{"formula": "Nb2CoSi2", "space_group": "C2/m", "property": "Bader charges", "method": {"name": "r²SCAN, with Bader's analysis of the density", "program": "our DFT code", "known_error": "In our tests on over 100 crystals, our DFT code's and VASP's mean charges of an element differed by 0.01 e in the median, and by about 0.3 e at most, in perchlorates, where our DFT code's match a calculation with all the electrons."}, "notes": ["Sites are numbered by element in the order of the structure's list, and are given only where an element's atoms differ by 0.05 e or more.", "A Bader charge is not an oxidation state: in a salt it's usually smaller, and in an alloy it also counts how the atoms share the space.", "Our own script averages the atoms' charges, and gives any maximum of the density on a bond between two like atoms of a non-metal or metalloid to those atoms.", "Electrons between the atoms, as in an electride, count as an atom's unless the density has a maximum there.", "The remaining notes are on the crystal's structure and ground state.", "r²SCAN puts the magnetic metals Cr, Fe and Co too low in energy beside many of their compounds, so one that has been made can seem unstable, most of all where that element is among its competing phases.", "r²SCAN can give a metal moments that are too large, or that the real one lacks, and can choose the wrong order."], "caution": "The crystal's structure or ground state is in some doubt; see the notes after the results.", "structure": {"cell": {"a": 9.655, "b": 3.677, "c": 9.101, "beta": 118.85}, "sites": [["Nb", "4i", 0.0141, 0, 0.1786], ["Nb", "4i", 0.1913, 0, 0.6035], ["Co", "4i", 0.285, 0, 0.1324], ["Si", "4i", 0.357, 0, 0.932], ["Si", "4i", 0.4828, 0, 0.6197]], "relaxed_in": "r²SCAN", "starting_structure": "a calculated one from the Open Quantum Materials Database"}, "values": {"mean_charges_e": {"Nb": 1.03, "Co": -0.82, "Si": -0.62}, "charges_of_unlike_sites_e": {"Nb1": 1.09, "Nb2": 0.98, "Si1": -0.28, "Si2": -0.96}, "mean_basin_volumes_Å3": {"Nb": 14.4, "Co": 12.8, "Si": 14.6}}, "ground_state": {"method": "r²SCAN", "program": "our DFT code", "energy_above_hull_meV_per_atom": 19, "magnetic_order": "antiferromagnetic"}, "notes_on_the_results": {"notes": ["The remaining notes are on the crystal's structure and ground state.", "The crystal lies 19 meV per atom above another structure of this formula, one built by analogy with a form of Nb₂CoB₂, in space group Immm."]}, "run_times": {"this_property": ["Our DFT code, r²SCAN single point with Bader charges (20 atoms, 320 k-points, spin-polarised): 2.8 min on 16 vCPUs (Intel Xeon)."]}}